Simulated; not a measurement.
{"formula": "FeGaGe", "space_group": "Fddd", "property": "pair of antisites", "of": {"defect": "Ga and Ge on each other's sites", "charge": 0}, "method": {"name": "r²SCAN supercell, relaxed in a fixed cell", "program": "dft", "known_error": "It wasn't checked against measurement; in our tests larger cells changed it by up to 0.52 eV, and may change it by more where the two atoms aren't neighbours or leave their sites."}, "notes": ["Two nearby atoms of unlike elements, from among Fe, Ga and Ge, were exchanged in an antiferromagnetic supercell of 48 atoms that repeats every 9.3 Å, and all atoms were relaxed in the fixed cell.", "The remaining notes are on the crystal's structure and ground state.", "r²SCAN puts the magnetic metals Cr, Fe and Co too low in energy beside many of their compounds, so one that has been made can seem unstable, most of all where that element is among its competing phases.", "r²SCAN can give a metal moments that are too large, or that the real one lacks, and can choose the wrong order."], "caution": "Some of these results are doubtful; see the notes after them.", "values": {"energy_to_exchange_two_nearby_atoms_eV": -0.02}, "structure": {"origin_choice": 2, "cell": {"a": 4.835, "b": 8.602, "c": 16.556}, "sites": [["Fe", "16g", 0.125, 0.125, 0.2522], ["Ga", "16f", 0.125, 0.287, 0.125], ["Ge", "16g", 0.125, 0.125, 0.5443]], "relaxed_in": "r²SCAN", "starting_structure": "a calculated one from the Alexandria database"}, "ground_state": {"method": "r²SCAN", "program": "dft", "energy_above_hull_meV_per_atom": 94, "magnetic_order": "antiferromagnetic"}, "notes_on_the_results": {"notes": ["The cheapest pair is Ga–Ge (3.15 Å), whose exchange takes −0.02 eV. Since that is below zero, the crystal is lower with some atoms exchanged than in this order.", "The mean distance to the atoms that were nearest to each site goes from 2.50 to 2.48 Å with Ge on Ga's site (4 Fe) and from 2.57 to 2.60 Å with Ga on Ge's site (4 Fe and 1 Ge, which end at 2.56 to 2.72 Å).", "It has a net moment of 0.09 μB.", "A learned potential (PET-OMat) gave DFT its first guesses, and found no other low minimum by pushing the atoms around this pair, leaving aside any in which it goes back. Also relaxed: Ga–Ge (3.09 Å), at the same energy; Ga–Ge (3.20 Å), 0.01 eV higher. Further pairs were relaxed only with that potential, which puts Fe–Ga (2.48 Å), Fe–Ge (2.54 Å), Fe–Ge (2.56 Å) and Fe–Ga (2.53 Å) higher, though it can misrank them."]}, "run_times": {"this_property": ["The learned potential PET-OMat, relaxations of a supercell with an antisite pair (48 atoms, 7 defect positions): 27 s on 16 vCPUs (AMD EPYC).", "r²SCAN relaxation in a fixed cell, 4 runs (48 atoms, 24 k-points, spin-polarised, 4 steps): 85 s to 2.0 min each on 16 vCPUs (AMD EPYC), summing to 6.7 min.", "r²SCAN single point, 5 runs (spin-polarised): from 18 s (12 atoms, 96 k-points) to 12 min (48 atoms, 245 k-points) on 16 vCPUs (AMD EPYC), summing to 37 min.", "Together these used 12 vCPU-hours.", "Its runs, timed or not, include those on the perfect crystal."]}}